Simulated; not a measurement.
{"formula": "Pd8Cu3Au8", "space_group": "P-1", "property": "relaxed structure and formation energy", "method": {"name": "r²SCAN", "program": "dft", "known_error": "On alloys and other crystals with few anions or none in our tests, it missed measured formation enthalpies by 0.05 eV per atom and volumes by 1.5% on average. Its competing phases and elements may have used any of our builds. Put on one zero, their energies agreed within 0.13 meV per atom in nine of ten, but about one magnetic run in fifty ended in another state."}, "notes": ["A learned potential took the relaxation's first steps, and DFT finished it. No distortion of lower symmetry was looked for, except any that an order of spins or orbitals brings, so the crystal may be unstable against one.", "The values with spin–orbit coupling rest on a further run, with no atom moved. All the others leave it out.", "The hull is built from a list of measured and predicted phases of these elements, in the same method. Most of those were relaxed by a learned potential and then loosely by DFT, which in a few left the potential's cell as it was.", "In our tests the cohesive energies of 22 transition metals missed by 0.4 eV per atom on average, and a compound carries its elements' errors in proportion.", "The states at the Fermi level are averaged over about 0.1 eV.", "A label such as Pd1 counts that element's sites, in the structure's order.", "The formation energy is relative to fcc Pd (ferromagnetic in r²SCAN, unlike the real metal; the moments lower that metal by about 10 meV per Pd atom), fcc Cu and fcc Au.", "Our list of phases has no other structure of this formula, so none was compared."], "values": {"formation_energy_eV_per_atom": -0.096, "energy_above_hull_meV_per_atom": 32, "cohesive_energy_eV_per_atom": 3.88, "band_gap_eV": 0.0, "states_at_fermi_level_per_eV_per_atom": 0.35, "unenhanced_sommerfeld_coefficient_mJ_per_K2_per_mol_of_atoms": 0.83, "density_g_per_cm3": 14.75, "volume_Å3_per_atom": 15.51, "magnetic_order": "none", "formation_energy_with_spin_orbit_eV_per_atom": -0.105, "band_gap_with_spin_orbit_eV": 0.0, "states_at_fermi_level_with_spin_orbit_per_eV_per_atom": 0.37, "dimensions_of_bonding": 3, "is_polar": false, "nearest_neighbours_Å": {"Pd–Cu": 2.71, "Pd–Au": 2.72, "Cu–Au": 2.73, "Pd–Pd": 2.75}, "neighbours": {"Pd1": "5 Au at 2.72 to 2.83 Å, 3 Cu (2 at 2.74 and 1 at 2.83 Å) and 4 Pd at 2.75 to 2.83 Å [cuboctahedron]", "Pd2": "4 Pd (1 at 2.75, 1 at 2.79 and 2 at 2.88 Å), 7 Au at 2.78 to 2.88 Å and 1 Cu at 2.82 Å [cuboctahedron]", "Pd3": "2 Cu at 2.71 and 2.72 Å, 5 Au at 2.74 to 2.85 Å and 5 Pd at 2.79 to 2.88 Å [cuboctahedron]", "Pd4": "1 Cu at 2.73 Å, 5 Pd at 2.75 to 2.89 Å and 6 Au at 2.75 to 2.85 Å [cuboctahedron]", "Cu1": "4 Pd (2 at 2.71 and 2 at 2.74 Å), 6 Au (2 at 2.74, 2 at 2.78 and 2 at 2.83 Å) and 2 Cu at 2.82 Å [cuboctahedron]", "Cu2": "5 Pd at 2.72 to 2.83 Å, 6 Au at 2.73 to 2.83 Å and 1 Cu at 2.82 Å [cuboctahedron]", "Au1": "6 Pd at 2.72 to 2.85 Å, 2 Cu at 2.75 and 2.83 Å and 4 Au at 2.81 to 2.88 Å [cuboctahedron]", "Au2": "5 Pd at 2.75 to 2.83 Å, 5 Au at 2.79 to 2.88 Å and 2 Cu at 2.82 and 2.83 Å [cuboctahedron]", "Au3": "2 Cu at 2.74 and 2.77 Å, 6 Pd at 2.74 to 2.88 Å and 4 Au (1 at 2.82 and 3 at 2.84 Å) [cuboctahedron]", "Au4": "3 Cu (1 at 2.73, 1 at 2.78 and 1 at 2.79 Å), 6 Pd at 2.74 to 2.85 Å and 3 Au (1 at 2.78, 1 at 2.81 and 1 at 2.84 Å) [cuboctahedron]"}, "lowest_mixture_of_other_formulas": [{"formula": "Pd3Cu2Au3", "space_group": "Immm", "share_of_atoms": 0.632, "formation_energy_eV_per_atom": -0.138, "structure_is_from": "OQMD"}, {"formula": "PdAu", "space_group": "I4_1/amd", "share_of_atoms": 0.368, "formation_energy_eV_per_atom": -0.111, "structure_is_from": "our own calculations"}], "energy_above_that_mixture_meV_per_atom": 32}, "structure": {"cell": {"a": 6.151, "b": 6.308, "c": 8.47, "alpha": 107.34, "beta": 95.05, "gamma": 106.83}, "sites": [["Pd", "2i", 0.2033, 0.6874, 0.0523], ["Pd", "2i", 0.3168, 0.5246, 0.581], ["Pd", "2i", 0.36, 0.9534, 0.8462], ["Pd", "2i", 0.4796, 0.7879, 0.3643], ["Cu", "1a", 0, 0, 0], ["Cu", "2i", 0.1598, 0.2647, 0.7922], ["Au", "2i", 0.0493, 0.4248, 0.2589], ["Au", "2i", 0.108, 0.8444, 0.5268], ["Au", "2i", 0.2606, 0.0984, 0.3084], ["Au", "2i", 0.42, 0.3657, 0.0997]], "relaxed_in": "r²SCAN", "before_relaxation": {"source": "a calculated one from the Alexandria database", "space_group": "P-1", "cell": {"a": 6.237, "b": 6.37, "c": 8.58, "alpha": 107.28, "beta": 94.9, "gamma": 106.99}, "sites": [["Pd", "2i", 0.2036, 0.687, 0.0521], ["Pd", "2i", 0.3168, 0.5244, 0.5808], ["Pd", "2i", 0.3608, 0.9535, 0.8463], ["Pd", "2i", 0.4791, 0.7876, 0.3645], ["Cu", "1a", 0, 0, 0], ["Cu", "2i", 0.1601, 0.2647, 0.7924], ["Au", "2i", 0.0491, 0.4244, 0.2588], ["Au", "2i", 0.1083, 0.8443, 0.5274], ["Au", "2i", 0.2613, 0.0983, 0.3092], ["Au", "2i", 0.4206, 0.366, 0.1004]]}}, "notes_on_the_results": {"notes": ["No lower state came from starting with parallel spins."]}, "run_times": {"relaxation_and_ground_state": ["The learned potential PET-MAD, first guess at the structure, which DFT may not use (19 atoms): 14 s on 4 vCPUs (Intel Xeon).", "r²SCAN single point, 5 runs (19 atoms): from 18 s (45 k-points, spin-polarised) to 68 s (336 k-points) on 16 vCPUs (Intel Xeon), summing to 2.8 min.", "r²SCAN relaxation, 2 runs (19 atoms, 5 steps): 55 s (144 k-points) and 1.7 min (336 k-points) on 16 vCPUs (Intel Xeon).", "r²SCAN single point with band energies (19 atoms, 180 k-points, bands at 427 k-points): 2.1 min on 16 vCPUs (Intel Xeon).", "r²SCAN single point with density of states (19 atoms, 75 k-points, 600-point k-mesh for the density of states): 39 s on 16 vCPUs (Intel Xeon).", "r²SCAN+SOC single point with density of states (19 atoms, 75 k-points, 600-point k-mesh for the density of states): 4.8 min on 16 vCPUs (Intel Xeon).", "Together these used 3.5 vCPU-hours."]}}